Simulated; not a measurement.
{"formula": "Ta2FeAl3", "space_group": "P6_3/mmc", "property": "phonon-limited electrical resistivity", "method": {"name": "An attempt at harmonic phonons and their coupling to each spin's electrons by linear response in PBEsol, without spin–orbit coupling, and then at the Boltzmann equation with the spins held as they came out, whose result our own script scales to the converged plasma energies", "program": "dft"}, "notes": ["Magnons and disorder of the spins are left out. They add to the resistivity and mix the two spins' currents, the more so the nearer the ordering temperature is, which isn't calculated here. Spin–orbit coupling, which mixes the spins, is left out too, and may matter with Ta.", "These numbers are for spins that are held in order, which can itself make directions differ. If the real crystal orders only below 300 K, or not at all, then at 300 K its current isn't polarised, and any disordered moments may scatter more than the phonons do.", "It's in PBEsol since we don't run r²SCAN's linear response on magnets.", "The remaining notes are on the crystal's structure and ground state.", "r²SCAN can give a metal moments that are too large, or that the real one lacks, and can choose the wrong order."], "caution": "Some of these results are doubtful; see the notes after them.", "values": {"resistivity_300K_microohm_cm": null}, "structure": {"cell": {"a": 5.058, "c": 8.041}, "sites": [["Ta", "4f", "1/3", "2/3", 0.0647], ["Fe", "2a", 0, 0, 0], ["Al", "6h", 0.8325, 0.665, 0.25]], "relaxed_in": "r²SCAN", "starting_structure": "a calculated one from the Open Quantum Materials Database"}, "ground_state": {"method": "r²SCAN", "program": "dft", "energy_above_hull_meV_per_atom": 0, "magnetic_order": "antiferromagnetic"}, "notes_on_the_results": {"notes": ["No value is given. PBEsol loses or turns 44% of its moments, so the response would be of another state than the ground state's. Either state may be the real one.", "The run's numbers follow all the same. They may be far off.", "The DFT code relaxed the crystal again in PBEsol, starting from the ground state's magnetic order, where its volume is 2.3% smaller. The moments within its atoms' spheres are 42% below the ground state's. Linear response gave its harmonic phonons and their coupling to each spin's electrons, on a mesh that stands for a supercell 15 Å wide.", "With the spins held as they came out, the Boltzmann equation gives a perfect crystal 72.9 μΩ cm from phonons at 300 K, as the inverse of its mean conductivity. It is 68.7 in the plane of a and b, and 82.9 along c. The mean free path, weighted by the current, is 3.49 nm.", "Carriers, in PBEsol: those of each spin have a plasma energy of 1.79 eV and 0.29 states per eV per atom, with λ = 0.43 and λ_tr = 0.42. λ_tr counts each collision by how much it turns the current.", "The two spins conduct alike along every direction, so the current isn't polarised.", "By Drude's formula, the resistivity is scaled from the plasma energies on the Fermi surface's mesh to the converged ones. On half as many points along each axis of that mesh, it differs by up to 8%. For a spin that carries much of the current, the density of states on the mesh for the Fermi surface is 4% below the converged one, so λ is probably about as much too low. The phonons' own mesh wasn't refined. At q = (0.5, 0, 0) and q = (0.5, 0, 0.5) in the reciprocal axes of the cell that is given, where a distortion would double the primitive cell, the phonons are merely interpolated, so an instability there could be missed."], "on_the_method": {"known_error": "It leaves out magnons and disorder of the spins, and in our tests it gave 0.24 to 0.79 times the measured resistivities of seven magnets that are ordered at 300 K, and Fe's current a polarisation of 21%, against 77% measured in a film (arXiv:2412.20531). Those runs had passed the checks that this one failed."}}, "run_times": {"this_property": ["PBEsol single point (12 atoms, 75 k-points, spin-polarised): 10 s on 4 vCPUs (Intel Xeon).", "PBEsol single point (12 atoms, 700 k-points, spin-polarised): 19 s on 16 vCPUs (Intel Xeon).", "PBEsol relaxation (12 atoms, 320 k-points, spin-polarised, 6 steps): 13 s on 16 vCPUs (Intel Xeon).", "PBEsol DFPT electron–phonon coupling with its ground state and Boltzmann resistivity (12 atoms, 144 k-points, 18-point q-mesh, 3,888-point fine k- and q-mesh, spin-polarised): 22 min on 60 vCPUs (Intel Xeon).", "Together these used 22 vCPU-hours."]}}